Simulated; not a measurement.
{"formula": "SbI3", "space_group": "R-3", "property": "relaxed structure and ground state", "method": {"name": "rev-vdW-DF2", "program": "VASP 6.6.1", "in_general": "The crystal is relaxed with density functional theory in VASP, a plane-wave PAW code, using rev-vdW-DF2, a nonlocal van der Waals functional, with spin. DFT starts from a learned potential's guess (PET-MAD or PET-OMat) where that lies near the starting structure, and from the starting structure too where the guess goes far. A few collinear magnetic orders are tried wherever a moment survives, and the relaxation keeps the starting symmetry unless such an order lowers it. All this is at 0 K, for perfectly ordered crystals, without zero-point energy, spin–orbit coupling or a Hubbard U. VASP gives the energies, forces and stresses, and our own optimiser moves the atoms and the cell, with the stress corrected for the finite cutoff.", "caveats": ["Spin–orbit coupling, which is left out, may narrow this gap. In our tests on 207 iodides, pooled over methods from PBE and r²SCAN to hybrids and G₀W₀, it took 0.2 eV off the gap in the median, and up to 0.5."]}, "structure": {"cell": {"a": 7.437, "c": 20.607}, "sites": [["Sb", "6c", 0, 0, 0.1674], ["I", "18f", 0.0029, 0.3359, 0.92]], "relaxed_in": "rev-vdW-DF2", "starting_structure": "a measured one from the Crystallography Open Database", "before_relaxation": {"space_group": "R-3", "cell": {"a": 7.48, "c": 20.9}, "sites": [["Sb", "6c", 0, 0, 0.182], ["I", "18f", 0.002, 0.3415, 0.9195]]}}, "values": {"volume_Å3_per_atom": 41.12, "density_g_per_cm3": 5.07, "formation_energy_eV_per_atom": -0.33, "band_gap_eV": 1.95, "least_direct_gap_eV": 1.97, "magnetic_order": "none"}, "measured": ["Measured at an unlisted temperature: a = 7.480 Å and c = 20.900 Å (Zeitschrift für Kristallographie 123, 67, 1966; COD 8104286). The relaxed volume is 2.5% smaller. In the measured cell, the relaxed fractional coordinates put every atom within 0.31 Å of its measured place."], "notes_on_the_results": {"notes": ["Relaxed SbI₃: space group R-3, 8 atoms in the primitive cell, 41.12 Å³ per atom, 5.07 g/cm³", "Neighbours: Sb has 6 I (3 at 3.03 and 3 at 3.07 Å) [SbI₆ octahedron]. I has 2 Sb at 3.03 and 3.07 Å (89° apart).", "The strongest bonds, judged by their lengths, form layers, and the shortest contact between those is I–I at 4.12 Å.", "DFT ends in this structure both from the starting structure and from a learned potential's guess.", "Formation energy: −0.330 eV per atom, from rhombohedral Sb (space group R-3m) and solid I₂ (space group Cmce).", "Magnetism: no moments survive from a start with parallel spins.", "Band gap (rev-vdW-DF2): 1.95 eV, indirect, from a point near k = (0.09, 0.09, 0.93) to a point near k = (0, 0, 1). At their nearest, the two edges' k-points lie 0.15 Å⁻¹ apart. The least direct gap is 1.97 eV, at a point near k = (0, 0, 1). Spin–orbit coupling, which is left out, may narrow this gap. In our tests on 207 iodides, pooled over methods from PBE and r²SCAN to hybrids and G₀W₀, it took 0.2 eV off the gap in the median, and up to 0.5. Here k is in the reciprocal axes of the conventional cell."]}, "run_times": {"this_calculation": ["VASP, rev-vdW-DF2 single point, 2 runs (8 atoms, 16 k-points, spin-polarised, light settings): 15 to 50 s each on 16 vCPUs (AMD EPYC).", "The learned potential PET-OMat, finite-difference Hessian to precondition DFT's relaxation, 3 runs (8 atoms): 13 to 14 s each on 4 vCPUs (AMD EPYC), summing to 40 s.", "VASP, rev-vdW-DF2 relaxation, 3 runs (8 atoms): from 83 s (16 k-points, 6 steps) to 3.0 min (16 k-points, 5 steps) on 16 vCPUs, summing to 6.1 min.", "VASP, rev-vdW-DF2 single point with band energies (8 atoms, 3×3×3 k-mesh, bands at 97 k-points): 61 s on 16 vCPUs (AMD EPYC).", "Together these used 2.2 vCPU-hours."]}}